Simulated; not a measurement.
{"formula": "K2SrMgBr6", "space_group": "P2_1/c", "property": "orbital make-up of the electronic states", "method": {"name": "r²SCAN+rVV10, with Löwdin's projections of the states", "program": "our DFT code", "known_error": "In our tests on 61 crystals, our DFT code and VASP agreed within 0.05 eV on a centre and 1 point on a share nine times in ten, but another choice of orbitals often changes a share by 10 to 60% of itself, and typically moves a centre by 0.1 eV, or by 0.3 for an early metal's d and 0.7 for a metal's p."}, "notes": ["Our DFT code projects the states on free atoms' orbitals, made orthogonal by Löwdin's method, and our own script averages over energy, so counts and shares are approximate.", "A shell's centre is the mean energy of the middle 80% of its filled states, over all its element's atoms, and its marks are the means around their 10% and 90% points. Its count includes its share of the bonds, so a formally empty shell has one too.", "Energies are from the valence-band top, and states are counted down to −17 eV. A shell may have gaps between its marks, so its centre is a mean and needn't be a level. Weight in a distant band can pull a mark far out, and the centre too.", "The shares of the highest filled and the lowest empty state are means over any states that are degenerate with them. Those within 0.3 eV can differ, since a flatter band nearby can outweigh that state.", "The empty d shell of Sr is projected on for the shares, and not for the counts.", "The d shell of Sr is wide enough to take in part of the neighbours' states, so its weight in the filled states can be too high.", "These states are calculated without spin–orbit coupling, which would split Br 4p.", "The remaining notes are on the crystal's structure and ground state.", "The gap of a halide in r²SCAN+rVV10 is typically 25 to 35% too narrow, by our tests."], "caution": "Some of these results are doubtful; see the notes after them.", "structure": {"cell": {"a": 7.416, "b": 7.926, "c": 13.057, "beta": 124.04}, "sites": [["K", "4e", 0.2841, 0.084, 0.7535], ["Sr", "2a", 0, 0, 0], ["Mg", "2d", 0.5, 0, 0.5], ["Br", "4e", 0.1567, 0.0274, 0.2667], ["Br", "4e", 0.2556, 0.6784, 0.0535], ["Br", "4e", 0.385, 0.2088, 0.056]], "relaxed_in": "r²SCAN+rVV10", "starting_structure": "a calculated one from the Alexandria database"}, "values": {"filled_shells": {"K 3p": {"electrons_per_atom": 6.0, "centre_eV": -11.57, "lower_mark_eV": -11.6, "upper_mark_eV": -11.5}, "Br 4p": {"electrons_per_atom": 5.8, "centre_eV": -0.92, "lower_mark_eV": -2.1, "upper_mark_eV": -0.1}}, "shares_within_0.3_eV_of_the_valence_band_top_percent": {"Br 4p": 98, "Sr 4d": 1, "the rest": 1}, "shares_within_0.3_eV_of_the_conduction_band_bottom_percent": {"Br 4p": 4, "Sr 4d": 1, "the rest": 95}, "shares_of_the_highest_filled_state_percent": {"Br 4p": 99, "the rest": 1}, "shares_of_the_lowest_empty_state_percent": {"Br 4p": 1, "the rest": 98}}, "ground_state": {"method": "r²SCAN+rVV10", "program": "our DFT code", "energy_above_hull_meV_per_atom": 29, "magnetic_order": "none"}, "notes_on_the_results": {"notes": ["The highest energy at which K 3p holds most of the states is −11.47 eV, and the next band begins 8.35 eV above that.", "The rest of the states lies in shells that aren't named, such as most elements' outer s, or in no orbital, as between the atoms. At the conduction-band bottom it is so large that the named shells are a poor description. Most metals' empty p shells aren't projected on, so their neighbours' counts and shares take in part of that weight."]}, "run_times": {"this_property": ["Our DFT code, r²SCAN+rVV10 single point with density of states, 2 runs (20 atoms, 48 k-points, 280-point k-mesh for the density of states): 74 to 85 s each on 16 vCPUs (Intel Xeon).", "Of these, the runs added for the analysis of the shells (methods run: r²SCAN+rVV10) used 20 vCPU-minutes.", "Of these, the runs added for the analysis of the band edges (methods run: r²SCAN+rVV10) used 23 vCPU-minutes.", "A calculation may also rest on runs that weren't added for it."]}}